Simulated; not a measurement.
{"formula": "C15H26Br2N2Zn", "space_group": "P1", "property": "refractive index and optical absorption", "method": {"name": "r²SCAN+rVV10 by independent particles, moved to HSE06's gap, without excitons, local fields, phonons or spin–orbit coupling", "program": "dft", "known_error": "In our tests on three crystals of molecules or rare-gas atoms the refractive index was 6 to 9% too high, partly because their relaxed cells are denser than the measured ones."}, "notes": ["The onsets rest on HSE06's gap, which is too narrow in such crystals, and leave out excitons, which lower a real edge and so take back much of that error, or reverse it. In our two tests, that gap lay 0.3 and 0.4 eV above the measured edge of absorption.", "Coordinates of k are in the reciprocal axes of the conventional cell.", "The remaining notes are on the crystal's structure and ground state.", "In a crystal of molecules, the gap in r²SCAN+rVV10 was typically 35 to 45% narrower than by G₀W₀ in our tests."], "structure": {"cell": {"a": 7.313, "b": 7.52, "c": 8.991, "alpha": 97.41, "beta": 112.58, "gamma": 110.78}, "sites": [["N", "1a", -0.006, 0.0045, -0.0025], ["N", "1a", 0.1355, 0.7966, 0.8013], ["H", "1a", 0.0083, 0.2865, 0.0056], ["H", "1a", 0.0438, 0.5039, 0.814], ["H", "1a", 0.0384, 0.6211, 0.397], ["H", "1a", 0.1289, 0.7241, 0.2295], ["H", "1a", 0.1199, 0.9841, 0.3306], ["H", "1a", 0.1469, 0.3075, 0.4578], ["H", "1a", 0.2197, 0.6077, 0.1092], ["H", "1a", 0.2532, 0.4172, 0.3289], ["H", "1a", 0.2639, 0.6438, 0.688], ["H", "1a", 0.3172, 0.8874, 0.67], ["H", "1a", 0.3239, 0.2097, 0.1309], ["H", "1a", 0.3913, 0.166, 0.4119], ["H", "1a", 0.4211, 0.7851, 0.9721], ["H", "1a", 0.45, 0.0274, 0.9613], ["H", "1a", 0.4675, 0.9718, 0.2313], ["H", "1a", 0.6483, 0.3782, 0.641], ["H", "1a", 0.6573, 0.4203, 0.3661], ["H", "1a", 0.6771, 0.614, 0.6173], ["H", "1a", 0.6864, 0.7573, 0.8555], ["H", "1a", 0.7396, 0.0915, 0.9148], ["H", "1a", 0.796, 0.7914, 0.0748], ["H", "1a", 0.7977, 0.0718, 0.2068], ["H", "1a", 0.8087, 0.5035, 0.9462], ["H", "1a", 0.8583, 0.3529, 0.4925], ["H", "1a", 0.8465, 0.3138, 0.1943], ["H", "1a", 0.9275, 0.7701, 0.4629], ["Zn", "1a", 0.0258, 0.014, 0.7778], ["C", "1a", 0.1502, 0.7139, 0.1157], ["C", "1a", 0.1426, 0.2767, 0.3341], ["C", "1a", 0.1915, 0.7491, 0.6635], ["C", "1a", 0.2188, 0.0706, 0.1416], ["C", "1a", 0.2233, 0.1184, 0.3139], ["C", "1a", 0.3058, 0.9159, 0.121], ["C", "1a", 0.342, 0.8859, 0.9651], ["C", "1a", 0.7593, 0.5162, 0.6344], ["C", "1a", 0.8072, 0.4733, 0.4863], ["C", "1a", 0.8385, 0.7972, 0.9705], ["C", "1a", 0.9052, 0.1502, 0.0204], ["C", "1a", 0.9094, 0.2019, 0.1913], ["C", "1a", 0.9323, 0.6464, 0.957], ["C", "1a", 0.9695, 0.6091, 0.8016], ["C", "1a", 0.9886, 0.6588, 0.492], ["Br", "1a", 0.334, 0.3133, 0.8303], ["Br", "1a", 0.6869, 0.968, 0.5618]], "relaxed_in": "r²SCAN+rVV10", "starting_structure": "a measured one from the Crystallography Open Database"}, "values": {"refractive_index_at_long_wavelengths": 1.67, "electronic_permittivity": 2.79, "refractive_index_at_589_nm": 1.69, "refractive_index_at_589_nm_by_polarisation": {"at 27° from c": 1.67, "at 19° from b": 1.69, "nearly perpendicular to the bc plane": 1.71}, "birefringence_at_long_wavelengths": 0.033, "birefringence_at_589_nm": 0.036, "abbe_number": 54, "onset_of_direct_absorption_at_1_per_μm_eV": 6.08, "onset_above_band_gap_eV": 0.06, "onset_of_direct_absorption_at_10_per_μm_eV": 6.65, "direct_absorption_at_589_nm_per_μm": 0, "efficiency_of_an_ideal_solar_cell_0.5_μm_thick_by_direct_absorption_percent": 0.0}, "ground_state": {"method": "r²SCAN+rVV10", "program": "dft", "energy_above_hull_meV_per_atom": 91, "magnetic_order": "none"}, "notes_on_the_results": {"notes": ["Every transition is moved up by 1.00 eV, which makes the least direct gap 6.08 eV, as in HSE06. The band gap in HSE06 is 6.02 eV, and without phonons nothing is absorbed between the two.", "The transition across r²SCAN+rVV10's least direct gap, at the zone-boundary point k = (0, 0.5, −0.5), is weak: its Kane energy 2|p|²/m is 0.80 eV, as a mean over polarisations. The first transition at that point whose mean Kane energy is 1 eV or more lies 0.51 eV higher.", "Some polarisation reaches 1 per μm at 6.08 eV, and at 6.45 eV all of them do, a spread of 0.37 eV. The first polarisation lies at 28° from b and the last at 41° from a, 80° apart.", "The remaining notes are on the crystal's structure and ground state.", "Its volume ends 6% smaller than in the measured structure from which it began. The calculation leaves out thermal and zero-point expansion."]}, "run_times": {"this_property": ["HSE06 single point with band energies (46 atoms, 12 k-points, bands at 6 k-points): 30 s on 16 vCPUs (AMD EPYC).", "r²SCAN+rVV10 single point with independent-particle optics (46 atoms, 48 k-points, 165 bands, k·p interpolation between the k-points): 44 s on 16 vCPUs (AMD EPYC).", "r²SCAN+rVV10 single point with independent-particle optics (46 atoms, 48 k-points, 1 k-point for the optics, 72 empty bands): 32 s on 16 vCPUs (AMD EPYC).", "Together these used 28 vCPU-minutes."]}}